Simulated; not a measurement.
{"formula": "CH3CeO7S", "space_group": "P4_1", "property": "effective masses", "method": {"name": "r²SCAN+U without spin–orbit coupling or phonons, as the bare bands' conductivity masses, averaged over each edge's carriers at 300 K", "program": "The DFT code and BoltzTraP2 26.3.1"}, "notes": ["A carrier's mass is the harmonic mean over directions.", "The distance to the next band is the least at one k-point, among the states within 0.1 eV of the edge.", "A density-of-states mass is that of one band with both spins which would hold as many carriers.", "The moments are held in their order, which a real crystal may have lost at 300 K. Another order, even of nearly the same energy, can halve or double a heavy mass.", "Values are capped at 50 mₑ. A heavier mass is only rough, and the interpolation's noise can make it far too light.", "These masses can depend strongly on the U, and with the same U two codes differed by a quarter in one of our tests. Real carriers in such a crystal may hop as small polarons, which are left out.", "The remaining notes are on the crystal's structure and ground state.", "In our tests on UO₂, CeO₂ and CeF₃, the gap in r²SCAN+U was about 1 to 3 eV too narrow (against the measured gaps in Chen and Kaltsoyannis, J. Phys. Chem. C 126, 11426, 2022; Lukens et al., Chemical Science, 2023; and Itoh et al., Journal of Luminescence, 2009).", "r²SCAN+U can choose the wrong magnetic order, or give one to a crystal that really has none."], "caution": "Some of these results are doubtful; see the notes after them.", "values": {"electron_mass_mₑ": "over 50", "electron_masses_by_direction_mₑ": {"in the ab plane": "over 50", "along c": "over 50"}, "electron_density_of_states_mass_mₑ": 45, "effective_density_of_conduction_states_at_300_K_per_cm3": 7.5e+21, "conduction_bottom_at": "X", "distance_to_the_next_conduction_band_of_its_spin_eV": 0.0, "distance_to_the_conduction_bottom_of_the_other_spin_eV": 0.74, "hole_mass_mₑ": "over 50", "hole_masses_by_direction_mₑ": {"in the ab plane": "over 50", "along c": "over 50"}, "hole_density_of_states_mass_mₑ": 25, "effective_density_of_valence_states_at_300_K_per_cm3": 3.2e+21, "valence_top_at": "M", "distance_to_the_next_valence_band_of_its_spin_eV": 0.0, "distance_to_the_valence_top_of_the_other_spin_eV": 2.12}, "structure": {"cell": {"a": 6.985, "c": 11.774}, "sites": [["Ce", "4a", 0.1102, 0.3598, 0], ["H", "4a", 0.0103, 0.8438, 0.0417], ["H", "4a", 0.1744, 0.5956, 0.2265], ["H", "4a", 0.3747, 0.5378, 0.1812], ["C", "4a", 0.0967, 0.8501, 0.9641], ["S", "4a", 0.2498, 0.3865, 0.6913], ["O", "4a", 0.012, 0.8532, 0.6761], ["O", "4a", 0.1305, 0.4618, 0.5989], ["O", "4a", 0.1293, 0.3404, 0.7905], ["O", "4a", 0.1409, 0.6972, 0.9144], ["O", "4a", 0.211, 0.6545, 0.4011], ["O", "4a", 0.2429, 0.5628, 0.1575], ["O", "4a", 0.3939, 0.5345, 0.723]], "relaxed_in": "r²SCAN+U (U = 1 eV on Ce)", "starting_structure": "a measured one from the Crystallography Open Database"}, "ground_state": {"method": "r²SCAN+U", "program": "dft", "energy_above_hull_meV_per_atom": 42, "magnetic_order": "ferromagnetic", "kind_of_order_is_decided_in_this_method": false}, "notes_on_the_results": {"notes": ["The conduction band comes within 0.02 eV of its bottom at M too.", "Electrons, whose edge lies at X: 540 mₑ in the ab plane and 640 along c, with a harmonic mean of 570. Their band comes within 0.02 eV of that edge at M, where the gap counts as direct. Their density-of-states mass, that of one band with both spins which would hold as many carriers as all their valleys do, is 44.8 mₑ. Two bands of one spin meet at the edge, to within 5 meV. The other spin's edge lies about 0.74 eV higher.", "Holes, whose edge lies at M: 670 mₑ in the ab plane and 330 along c, with a harmonic mean of 490. Their density-of-states mass, that of one band with both spins which would hold as many carriers as all their valleys do, is 25.1 mₑ. At the edge's own wavevector, the next band of its spin lies 0.02 eV lower. Among the states within 0.1 eV of the edge, that vertical distance falls to zero. The other spin's edge lies about 2.12 eV lower.", "HSE06 puts the conduction bottom at Γ, so the electrons' masses may differ from these.", "HSE06 puts the valence top at Γ, so the holes' masses may differ from these.", "The gap of these bands, 2.03 eV, is well under HSE06's, 4.66, so their edges may be other states than the real ones, or have other shapes.", "The conduction band may be cerium's 4f, which r²SCAN misplaces.", "The interpolation failed our checks on a uniform k-mesh of 100 points, so these masses are from one of 288, with any finer points near the band edges.", "The remaining notes are on the crystal's structure and ground state.", "The magnetic order is undecided, since the lowest states are too close to rank with confidence."], "on_the_method": {"known_error": "We have no test on magnets or on bands as narrow as its electrons' and holes', whose masses depend strongly on the functional and the U, and whose real carriers often hop as small polarons."}}, "run_times": {"this_property": ["r²SCAN+U single point with band energies, 10 runs (52 atoms, 64 k-points, spin-polarised): from 2.0 min (bands at 1 k-point) to 13 min (bands at 320 k-points) on 16 vCPUs (AMD EPYC), summing to 63 min.", "BoltzTraP2, band interpolation and Boltzmann transport, 2 runs (52 atoms, 16 bands): 4 s (51 irreducible k-points) and 5 s (21 irreducible k-points) on 4 vCPUs (AMD EPYC).", "Together these used 17 vCPU-hours."]}}